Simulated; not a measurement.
{"formula": "AcAuAsH", "space_group": "P3m1", "property": "spin–orbit splittings at the band edges", "method": {"name": "r²SCAN with spin–orbit coupling", "program": "dft", "known_error": "In our tests on 11 semiconductors with no atom heavier than tellurium, r²SCAN's split-off energies were typically 5% under the measured ones (in Carrier and Wei, arXiv:cond-mat/0403409), while its gaps are usually too narrow, and its spin splittings have had only one test against measurement (Sakano et al., arXiv:1205.3005)."}, "notes": ["The bands, and so the gap, were made self-consistent with spin–orbit coupling, with no atom moved.", "Coordinates of k are in the reciprocal axes of the conventional cell."], "caution": "Some of these results are doubtful; see the notes after them.", "values": {"r²SCAN_gap_without_the_coupling_eV": 0.15, "r²SCAN_gap_with_the_coupling_eV": 0.11, "valence_top_at": "near k = (0, 0, 0.48)", "conduction_bottom_at": "near k = (0.01, 0, 0)", "valence_spin_splitting_meV": 26, "valence_spin_splitting_coefficient_α_eV_Å": 0.46, "conduction_spin_splitting_meV": 2, "conduction_spin_splitting_coefficient_α_eV_Å": 0.14}, "structure": {"cell": {"a": 4.458, "c": 4.678}, "sites": [["Ac", "1a", 0, 0, 0], ["Au", "1b", "1/3", "2/3", 0.4584], ["As", "1c", "2/3", "1/3", 0.5782], ["H", "1b", "1/3", "2/3", 0.0676]], "relaxed_in": "r²SCAN", "starting_structure": "a calculated one from the Alexandria database"}, "ground_state": {"method": "r²SCAN", "program": "dft", "energy_above_hull_meV_per_atom": 0, "magnetic_order": "none"}, "notes_on_the_results": {"notes": ["r²SCAN's gap with the coupling, 0.11 eV, is well under HSE06's with spin–orbit coupling, 0.36, which can make the spin splittings many times too large.", "Without the coupling, neither edge is a threefold level that lies clear of the other bands, so no split-off energy is given.", "Spins at the valence edge: the band's two branches lie 26 meV apart. The edge lies 0.028 Å⁻¹ from A, where time reversal makes them meet, and 6.4 meV higher than the band there. Near A they part by 2αk, with a linear coefficient α of 0.46 eV Å along [0 0 1] and next to nothing across it. The two branches carry next to no spin.", "Spins at the conduction edge: the band's two branches lie 2.1 meV apart. The edge lies 0.007 Å⁻¹ from Γ, where time reversal makes them meet, and under 1 meV lower than the band there. Near Γ they part by 2αk, with a linear coefficient α of 0.14 eV Å across [0 0 1] and next to nothing along it. The spins circle round the point at right angles to k, in Rashba's pattern. Their component along any one axis makes up at most 50% of their squared length, with each direction of k weighted by its splitting squared. Rashba's pattern makes up 100% of the spins' squared length, with the same weights.", "The remaining notes are on the crystal's structure and ground state.", "In r²SCAN, a gap as narrow as this crystal's is often half the real one, or less."]}, "run_times": {"this_property": ["r²SCAN+SOC single point with band energies (4 atoms, 180 k-points, with a search for the band edges over many further k-points): 24 s on 16 vCPUs (AMD EPYC)."]}}